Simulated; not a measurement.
{"formula": "Cs2HgH2Br6", "space_group": "C2/m", "property": "electric field gradients and quadrupole couplings", "method": {"name": "r²SCAN+rVV10", "program": "dft", "known_error": "These runs use's own PAW data, which differ from the ground state's."}, "notes": ["The gradients are for atoms at rest. Vzz is the tensor's principal value of largest size. A coupling is the size of eQVzz/h, for the isotope's tabulated quadrupole moment Q (Stone, IAEA, INDC(NDS)-0833, 2021). A site's number counts its element's sites in the structure's order.", "Spin–orbit coupling is left out, which can move the gradients at and beside Hg. In our tests it moved some heavy elements' by next to nothing, and Bi's in Bi₂Se₃ by over half.", "We haven't compared a gradient at Hg with measurement, so the known error doesn't cover it.", "Our tests had no ²H.", "The remaining notes are on the crystal's structure and ground state.", "The gap of a halide in r²SCAN+rVV10 is typically 25 to 35% too narrow, by our tests."], "caution": "The crystal's structure or ground state is in some doubt; see the notes after the results.", "values": {"sites": {"Cs": {"Vzz_1e21_V_per_m2": 3.49, "asymmetry": 0.69, "isotope": "133Cs", "quadrupole_coupling_size_MHz": 0.289, "highest_NQR_line_MHz": 0.059}, "Hg": {"Vzz_1e21_V_per_m2": 36.0, "asymmetry": 0.03, "Vzz_axis": "at 89° to its shortest bond (to Br)", "isotope": "201Hg", "quadrupole_coupling_size_MHz": 337, "highest_NQR_line_MHz": 169}, "H": {"Vzz_1e21_V_per_m2": 1.65, "asymmetry": 0.04, "isotope": "2H", "quadrupole_coupling_size_MHz": 0.114, "highest_NQR_line_MHz": 0.087}, "Br1": {"Vzz_1e21_V_per_m2": 59.7, "asymmetry": 0.1, "isotope": "79Br", "quadrupole_coupling_size_MHz": 446, "highest_NQR_line_MHz": 223}, "Br2": {"Vzz_1e21_V_per_m2": 23.9, "asymmetry": 0.12, "isotope": "79Br", "quadrupole_coupling_size_MHz": 178, "highest_NQR_line_MHz": 89.4}}}, "structure": {"cell": {"a": 12.713, "b": 7.846, "c": 8.773, "beta": 128.35}, "sites": [["Cs", "4i", 0.2441, 0, 0.7389], ["Hg", "2a", 0, 0, 0], ["H", "4i", 0.3879, 0, 0.2711], ["Br", "4i", 0.3048, 0, 0.3315], ["Br", "8j", -0.0109, 0.241, 0.2114]], "relaxed_in": "r²SCAN+rVV10", "starting_structure": "a calculated one from the Alexandria database"}, "ground_state": {"method": "r²SCAN+rVV10", "program": "dft", "energy_above_hull_meV_per_atom": 48, "magnetic_order": "none"}, "notes_on_the_results": {"notes": ["The remaining notes are on the crystal's structure and ground state.", "The crystal's relaxation moved far from the starting structure."]}, "run_times": {"this_property": ["r²SCAN+rVV10 single point with electric field gradients (11 atoms, 5×5×5 k-mesh): 20 s on 4 vCPUs (Intel Xeon)."]}}